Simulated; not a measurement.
{"formula": "NaH3Se2O6", "space_group": "P2_1/c", "property": "the band gap in LAK, TASK, mTASK or HLE17, semilocal stand-ins for a hybrid", "method": {"name": "a meta-GGA made for gaps, starting from the crystal as relaxed in r²SCAN", "program": "VASP 6.6.1", "settings": {"functional": "HLE17"}, "run_in": "HLE17", "in_general": "Each meta-GGA is self-consistent on the ground state's structure and magnetic order, without spin–orbit coupling. Against measured gaps, our mean signed errors for s–p semiconductors and for insulators over 4.5 eV were: TASK +0.1 and −0.5 eV, mTASK +0.4 and +0.5, LAK −0.2 and −2.4, HLE17 −0.3 and −1.7, and r²SCAN −0.6 and −2.5. All were low for oxides with empty d shells, and TASK averaged −0.7 in oxides and fluorides. VASP gives the levels, and our own scripts find the band edges. Any check in GPAW calls Libxc through a wrapper of our own for LAK and HLE17, and makes some of its PAW files afresh.", "caveats": ["HLE17's authors scaled its exchange and correlation empirically, partly to match semiconductors' measured band gaps, and this crystal may have been among those used.", "In the real crystal, each H lies in one of two places at random. Here a third of them lie midway between those places, and the rest in one of them."]}, "structure": {"cell": {"a": 5.804, "b": 4.853, "c": 11.564, "beta": 118.19}, "sites": [["Na", "2a", 0, 0, 0], ["H", "2b", 0.5, 0, 0], ["H", "4e", 0.2774, 0.0424, 0.6653], ["Se", "4e", 0.3274, 0.6195, 0.832], ["O", "4e", 0.1463, 0.7089, 0.1936], ["O", "4e", 0.332, 0.6741, 0.4531], ["O", "4e", 0.3519, 0.2099, 0.6415]], "relaxed_in": "r²SCAN", "starting_structure": "a calculated one from the Materials Cloud three-dimensional crystals database, as copied in the data set Massive Atomic Diversity"}, "values": {"band_gap_in_HLE17_in_eV": 4.92, "excess_of_the_least_direct_gap_over_the_band_gap_in_HLE17_in_eV": 0.11}, "notes_on_the_results": {"notes": ["Band gap in HLE17, by VASP, on the structure that r²SCAN gave: 4.92 eV, indirect, from the zone-boundary point k = (0, 0.5, 0.5) to a point near k = (0.5, 0.17, 0). The least direct gap is 5.03 eV, at a point near k = (0.5, 0.21, 0). Here k is in the reciprocal axes of the conventional cell.", "Band gap in r²SCAN itself, by our DFT code in the ground state: 4.75 eV, indirect, from the zone-boundary point k = (0, 0.5, 0.5) to a point near k = (0.5, 0.2, 0)."]}, "run_times": {"this_calculation": ["VASP, HLE17 ground state and band-edge search (24 atoms, 36 k-points): 10 min on 16 vCPUs (AMD EPYC)."]}}